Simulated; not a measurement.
{"formula": "Sc6CrRh5", "space_group": "Immm", "property": "electric field gradients and quadrupole couplings", "method": {"name": "r²SCAN", "program": "dft", "known_error": "In our tests on 74 crystals, none a known magnet or with a U, 83 quadrupole couplings lay typically 10% from the measured ones, but small ones can be far off, and in four salts with nearly degenerate d orbitals Fe's Mössbauer splittings were mostly 1.6 to 3 times too large."}, "notes": ["The gradients are for atoms at rest. Vzz is the tensor's principal value of largest size. A coupling is the size of eQVzz/h, for the isotope's tabulated quadrupole moment Q (Stone, IAEA, INDC(NDS)-0833, 2021). A site's number counts its element's sites in the structure's order.", "The remaining notes are on the crystal's structure and ground state.", "r²SCAN puts the magnetic metals Cr, Fe and Co too low in energy beside many of their compounds, so one that has been made can seem unstable, most of all where that element is among its competing phases.", "r²SCAN can give a metal moments that are too large, or that the real one lacks, and can choose the wrong order."], "caution": "Some of these results are doubtful; see the notes after them.", "structure": {"cell": {"a": 4.557, "b": 6.503, "c": 13.697}, "sites": [["Sc", "4g", 0, 0.2591, 0], ["Sc", "8l", 0, 0.2454, 0.33], ["Cr", "2b", 0, 0.5, 0.5], ["Rh", "2c", 0.5, 0.5, 0], ["Rh", "4i", 0, 0, 0.1625], ["Rh", "4j", 0.5, 0, 0.332]], "relaxed_in": "r²SCAN", "starting_structure": "a calculated one from the Alexandria database"}, "values": {"sites": {"Sc1": {"Vzz_1e21_V_per_m2": -0.92, "asymmetry": 0.75, "Vzz_axis": "along c", "isotope": "45Sc", "quadrupole_coupling_size_MHz": 4.92, "highest_NQR_line_MHz": 0.99}, "Sc2": {"Vzz_1e21_V_per_m2": 1.18, "asymmetry": 0.4, "Vzz_axis": "along its bonds to Cr and Rh", "isotope": "45Sc", "quadrupole_coupling_size_MHz": 6.26, "highest_NQR_line_MHz": 1.32}, "Cr": {"Vzz_1e21_V_per_m2": 0.44, "asymmetry": 0.8, "isotope": "53Cr", "quadrupole_coupling_size_MHz": 1.59, "highest_NQR_line_MHz": 0.875}, "Rh1": {"Vzz_1e21_V_per_m2": -3.58, "asymmetry": 0.51}, "Rh2": {"Vzz_1e21_V_per_m2": 2.11, "asymmetry": 0.52}, "Rh3": {"Vzz_1e21_V_per_m2": 0.62, "asymmetry": 0.61}}}, "ground_state": {"method": "r²SCAN", "program": "dft", "energy_above_hull_meV_per_atom": 20, "magnetic_order": "antiferromagnetic"}, "notes_on_the_results": {"notes": ["At Cr, Rh1, Rh2 and Rh3, a coarser mesh of k-points may change the gradient by up to a quarter, or by 0.04 × 10²¹ V/m² where it is small.", "The gradients are those of the magnetic state, whose order, uneven filling of the orbitals or slight distortion can give a site a gradient or an asymmetry that the structure's symmetry forbids. Where it makes a site's atoms differ, the largest is given. Vzz runs from +1.13 to +1.18 at Sc2. An NQR line leaves out the hyperfine field of that order, which would split it.", "Where the asymmetry is near 1, Vzz's sign and axis say little."]}, "run_times": {"this_property": ["r²SCAN single point with electric field gradients, 2 runs (24 atoms, spin-polarised): 2.0 min (288 k-points) and 2.1 min (540 k-points) on 16 vCPUs."]}}